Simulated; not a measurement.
{"stack_from_the_bottom_up": "Rh(111) | 4 atomic planes of Al(111) | Rh(111)", "subject": "The electrical resistance and the adhesion of a thin crystalline layer between two conductors, as at the floor of a via in a chip's wiring.", "series": ["Conductors on both sides of 4 atomic planes of Al(111) (what changes is the conductor, and with it the match of the lattices)", "Liners between two crystals of Rh(111) (what changes is the liner, which is one sheet, a film of about 1 nm, or a few such films)"], "method": {"structure": "Plane-wave PAW r²SCAN in our DFT code, at 0 K, with a smooth cutoff centred on 450 eV and no spin–orbit coupling. The slab has 56 atoms and 26 Å², with vacuum beyond it and a dipole correction. Its crystals share one plane lattice, at which each bulk was relaxed along the normal. Each lead's outer planes keep that bulk's spacing, and the upper ones move as one block. The rest was relaxed with 28 k-points in the plane and 0.2 eV of Gaussian smearing, without spin.", "search": "The learned potentials PET-MAD-XS and PET-MAD proposed forms, in 360 relaxations and short anneals. Those varied each crystal's translation and twin, and the number of each lead's atoms at its face (by whole formula units), which come from or go to its bulk. 2 of 2 independent searches ended within 0.01 J/m² of PET-MAD's lowest. r²SCAN relaxed 6 forms, and the lowest that kept both leads' crystals whole is given. The faces, their terminations and orientation, and the repeat were chosen, and not searched. The interfaces were kept sharp, so mixing and reaction weren't tried.", "resistance": "Landauer transmission at zero bias between two semi-infinite perfect crystals, from plane-wave PAW DFT in our DFT code, in r²SCAN, PBEsol and LAK (the meta-GGA of Lebeda, Aschebrock and Kümmel), all on one structure. The junction's potential comes from a slab of 96 atoms, with about 15 Å or more of each crystal, k-points that span 38 Å or more, a Gaussian smearing of 0.1 eV and no search for lower electronic states. Each crystal's potential comes from a bulk run of its own. The plane waves fade out smoothly around 450 eV in r²SCAN, 360 eV in PBEsol and 570 eV in LAK. The conductance per area, G, is averaged over the electrons' energies at 300 K, with the atoms at rest, and is summed over 202 inequivalent k-points in r²SCAN, on a fixed mesh of 20×20. With G₁ and G₂ the perfect crystals' ballistic conductances, the specific resistance is 1/G − (1/G₁ + 1/G₂)/2, a formula that takes the arriving electrons' directions to be randomised. 1 fΩ m² is 10⁻¹⁵ Ω m².", "adhesion": "The work of adhesion parts two materials. A bare lead is left with a perfect, pure face, for which any atoms come from or go to its bulk, and a film stays on its other side. The stack has the same layers from both ends, so only its upper side was parted. Each half keeps the stack's plane lattice, and was shaken and relaxed by r²SCAN, with no search for reconstructions. The energies are single points with 66 k-points and 0.15 eV of smearing, extrapolated to none, each with a search for lower electronic states, which tries other magnetic orders in r²SCAN only. PBEsol and RPBE use r²SCAN's structures, scaled evenly to their own mean volume of the two leads."}, "checks_and_errors": {"resistance": "This method missed its lab check. On sharp joins of 27 pairs of elemental metals, the main method differed from the resistances measured in cold, mostly sputtered multilayers by a factor of 1.8 on average, with 16 too high, and several off by over threefold. A magnet counted by a quarter of the sum of its two spins' resistances. Without the 4 pairs that mix most in those samples the mean factor was 1.6. Where two pairs' measurements differ by over 75%, it ordered them rightly 83% of the time. Through a layer of h-BN it was many orders of magnitude under the one measurement, whose transferred sheet may not have been in clean contact. We found no usable measurement for a conducting liner, a residue or a compound's join. As a second code, SIESTA with TBtrans repeated 88 of our smaller junctions in PBEsol, on the same structures and by the same formula. Of those, 53 had a liner or residue, and 81 were drawn at random. It gave no result on 2 more. It hadn't finished 2 more. Our DFT code's whole resistance differed from SIESTA's by a median 1.9%, and by at most 17%.", "adhesion": "Works of adhesion missed our lab check, on 12 similar pairs, nearly all with Cu. Clean cells at 0 K differed from the measurements, most of which were made hot, by 99% of their size on average (10 too high).", "our_tests_of_these_stacks": "In 12 stacks, longer leads with refined k-points moved the resistance by under 4%, but by 9% through graphene. In eight, denser k-points moved the work by under 1%. Relaxing 4 Å more of each lead moved the work by up to 3%, and the resistance by up to 4% in six joins and by 5, 9 and 21% through three crystalline films. In 11 such stacks drawn at random, a search of twice the effort from another seed found a form over 0.01 J/m² lower once, by 0.08 J/m². The match matters more: Mo(001) | TiN(001) | Mo(001) had about three times the resistance and twice the adhesion with Mo[100] along TiN[110], atom for atom, as with their cube axes aligned, at 8:9 cells.", "limits": "The film has no vacancies or grain boundaries, and its atoms are at rest, so it lacks a real film's own resistivity, and its resistance needn't rise with its thickness. A real liner is often amorphous, off its formula or oxidised. A small repeat has no widely spaced misfit dislocations, and fixes the crystals' orientation and strain."}, "layers_in_r²SCAN": {"lower Rh": {"crystal": "fcc", "surface_cells": 4, "principal_strains_in_the_plane_percent": [1.7, 1.7], "strain_along_the_normal_percent": -0.9}, "Al": {"crystal": "fcc", "surface_cells": 4, "principal_strains_in_the_plane_percent": [-3.2, -3.2], "height_from_its_lowest_atom_to_its_highest_A": 7.09, "mean_and_largest_distance_of_an_atom_from_its_crystal's_site_A": [0.01, 0.01], "least_angle_between_its_closest_rows_and_those_of_the_crystal_below_deg": 0}, "upper Rh": {"crystal": "fcc", "surface_cells": 4, "principal_strains_in_the_plane_percent": [1.7, 1.7], "strain_along_the_normal_percent": -0.9, "least_angle_between_its_closest_rows_and_those_of_the_crystal_below_deg": 0, "orientation": "the lower lead's"}, "atoms_added_to_the_lower_and_the_upper_lead's_perfect_face": [0, 0]}, "resistance": {"by_method": {"r²SCAN": {"specific_resistance_fOhm_m2": 0.937, "conductance_per_fOhm_m2": 0.7169, "perfect_crystal's_ballistic_conductance_per_fOhm_m2": 2.18, "percent_of_channels_reflected": 67.2, "change_in_the_resistance_on_every_other_k_point_percent": 0.7}, "PBEsol": {"specific_resistance_fOhm_m2": 0.928, "conductance_per_fOhm_m2": 0.72, "perfect_crystal's_ballistic_conductance_per_fOhm_m2": 2.17, "percent_of_channels_reflected": 66.8, "change_in_the_resistance_on_every_other_k_point_percent": -0.7}, "LAK": {"specific_resistance_fOhm_m2": 0.979, "conductance_per_fOhm_m2": 0.698, "perfect_crystal's_ballistic_conductance_per_fOhm_m2": 2.2, "percent_of_channels_reflected": 68.3, "change_in_the_resistance_on_every_other_k_point_percent": 2.7}}, "range_across_methods_as_percent_of_their_mean": 5.4, "what_it_adds_to_a_via_of_10_by_10_nm_in_r²SCAN_ohm": 9.37}, "adhesion": {"Al | upper Rh": {"work_of_adhesion_J_m2": {"r²SCAN": 5.09, "PBEsol": 5.19, "RPBE": 4.29}, "work_functions_of_the_parted_faces_in_r²SCAN_eV": {"lower half": 4.14, "upper half": 5.08}}}, "with_copper_for_comparison": {"Cu(111) | 4 atomic planes of Al(111) | Cu(111)": {"specific_resistance_fOhm_m2": {"r²SCAN": 0.228, "PBEsol": 0.183, "LAK": 0.247}, "work_of_adhesion_J_m2": {"r²SCAN": 2.57, "PBEsol": 2.7, "RPBE": 1.99}}}, "bonds_and_charges_in_r²SCAN": {"lower Rh | Al": {"spacing_of_the_two_first_layers_A": 1.96, "their_ranges_of_heights_A": [0.0, 0.0], "pairs_of_the_two_materials": {"Rh-Al": {"shortest_A": 2.51, "within_3.16_A": {"per_nm2": 46.4, "mean_A": 2.51}}}, "atoms_at_the_interface": {"lower Rh": {"Rh": {"atoms": 4, "mean_bader_charge_e": -1.19, "mean_hirshfeld_moment_muB": -0.02}}, "Al": {"Al": {"atoms": 4, "mean_bader_charge_e": 1.28, "mean_hirshfeld_moment_muB": 0.0}}}}, "Al | upper Rh": {"spacing_of_the_two_first_layers_A": 1.96, "their_ranges_of_heights_A": [0.0, 0.0], "pairs_of_the_two_materials": {"Al-Rh": {"shortest_A": 2.51, "within_3.16_A": {"per_nm2": 46.4, "mean_A": 2.51}}}, "atoms_at_the_interface": {"Al": {"Al": {"atoms": 4, "mean_bader_charge_e": 1.28, "mean_hirshfeld_moment_muB": 0.0}}, "upper Rh": {"Rh": {"atoms": 4, "mean_bader_charge_e": -1.19, "mean_hirshfeld_moment_muB": -0.02}}}}, "the leads' deeper relaxed planes": {"lower Rh": {"Rh": {"atoms": 8, "mean_bader_charge_e": 0.0, "mean_hirshfeld_moment_muB": -0.1}}, "upper Rh": {"Rh": {"atoms": 8, "mean_bader_charge_e": 0.0, "mean_hirshfeld_moment_muB": -0.1}}}, "net_bader_charge_e_per_nm2": {"lower Rh": -18.5, "Al": 37.0, "upper Rh": -18.5}}, "notes": ["r²SCAN found moments of up to 0.5 μB in the stack, 0.5 μB in the lower half and 0.6 μB in the upper half, counting the slab's far faces. The other methods' single points lost them, so those moments may be an artefact of r²SCAN."], "structure": {"about": "The relaxed slab. Its first 8 atoms and its next 8 are perfect crystal, which the lower and the upper lead continue.", "cell_A": [[5.4664, 0.0, 0.0], [-2.7332, 4.734, 0.0], [0.0, 0.0, 42.0]], "atoms_A": [["Rh", 0.0, 3.156, 8.674], ["Rh", 1.367, 0.789, 8.674], ["Rh", 2.733, 3.156, 8.674], ["Rh", 4.1, 0.789, 8.674], ["Rh", -1.367, 3.945, 6.5], ["Rh", 0.0, 1.578, 6.5], ["Rh", 1.367, 3.945, 6.5], ["Rh", 2.733, 1.578, 6.5], ["Rh", 1.388, 2.35, 32.779], ["Rh", 0.021, 4.717, 32.779], ["Rh", -1.345, 2.35, 32.779], ["Rh", -2.712, 4.717, 32.779], ["Rh", 2.754, 1.561, 34.953], ["Rh", 1.388, 3.928, 34.953], ["Rh", 0.021, 1.561, 34.953], ["Rh", -1.345, 3.928, 34.953], ["Rh", 4.1, 0.791, 15.224], ["Rh", 2.734, 3.158, 15.224], ["Rh", 1.367, 0.791, 15.224], ["Rh", 0.001, 3.158, 15.224], ["Rh", 2.734, 1.579, 12.988], ["Rh", 1.368, 3.946, 12.988], ["Rh", 0.001, 1.579, 12.988], ["Rh", -1.365, 3.946, 12.988], ["Rh", 1.369, 2.367, 10.816], ["Rh", 2.735, 0.0, 10.816], ["Rh", -1.364, 2.367, 10.816], ["Rh", 0.002, 0.0, 10.816], ["Al", -1.365, 3.947, 17.18], ["Al", 1.368, 3.947, 17.18], ["Al", 2.734, 1.58, 17.18], ["Al", 0.001, 1.58, 17.18], ["Al", 2.738, -0.003, 19.537], ["Al", 0.005, -0.003, 19.537], ["Al", -1.361, 2.364, 19.537], ["Al", 1.372, 2.364, 19.537], ["Al", 4.115, 0.775, 21.914], ["Al", 1.382, 0.775, 21.914], ["Al", 0.016, 3.142, 21.914], ["Al", 2.749, 3.142, 21.914], ["Al", 0.02, 1.56, 24.271], ["Al", 2.753, 1.56, 24.271], ["Al", 1.386, 3.927, 24.271], ["Al", -1.347, 3.927, 24.271], ["Rh", -2.713, 4.715, 26.227], ["Rh", -1.346, 2.348, 26.227], ["Rh", 0.02, 4.715, 26.227], ["Rh", 1.387, 2.348, 26.227], ["Rh", -1.347, 3.927, 28.463], ["Rh", 0.02, 1.56, 28.463], ["Rh", 1.387, 3.927, 28.463], ["Rh", 2.753, 1.56, 28.463], ["Rh", 0.019, 3.139, 30.637], ["Rh", 1.386, 0.772, 30.637], ["Rh", 2.752, 3.139, 30.637], ["Rh", 4.119, 0.772, 30.637]]}, "run_times": ["r²SCAN relaxation of a bulk crystal, in our DFT code, 2 runs (1 atoms): 4 s each on 8 vCPUs (AMD EPYC).", "r²SCAN relaxation of the bulk crystals on their common plane lattice, in our DFT code (1 atoms): 50 s on 16 vCPUs (Intel Xeon).", "search for the stack's forms with the learned potentials PET-MAD-XS and PET-MAD, 2 runs (56 atoms): 198 to 208 s each on 16 vCPUs (AMD EPYC).", "r²SCAN relaxation of the stack, in our DFT code, 6 runs (56 atoms): 272 to 395 s each on 16 vCPUs (AMD EPYC 9755, Intel Xeon, Intel Xeon 6975P-C).", "r²SCAN single point, in our DFT code, 4 runs (20 to 56 atoms): 702 to 1,261 s each on 16 vCPUs (AMD EPYC, Intel Xeon, Intel Xeon 6975P-C, Intel Xeon Platinum 8488C).", "r²SCAN relaxation of one of the parted halves, in our DFT code, 3 runs (20 to 36 atoms): 23 to 102 s each on 16 vCPUs (AMD EPYC, Intel Xeon).", "PBEsol relaxation of a bulk crystal, in our DFT code (1 atoms): 9 s on 8 vCPUs (AMD EPYC).", "PBEsol single point, in our DFT code, 3 runs (20 to 56 atoms): 53 to 352 s each on 16 vCPUs (AMD EPYC 9R45, Intel Xeon, Intel Xeon 6975P-C).", "RPBE relaxation of a bulk crystal, in our DFT code (1 atoms): 6 s on 8 vCPUs (AMD EPYC).", "RPBE single point, in our DFT code, 3 runs (20 to 56 atoms): 181 to 514 s each on 16 vCPUs (AMD EPYC 9755, Intel Xeon, Intel Xeon 6975P-C).", "r²SCAN transmission in our DFT code (96 atoms): 43 s on one H100.", "PBEsol transmission in our DFT code (96 atoms): 35 s on one H100.", "LAK transmission in our DFT code (96 atoms): 43 s on one H100."]}